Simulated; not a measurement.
{"formula": "Ba4MgSn3O12", "space_group": "Im-3m", "property": "Mössbauer parameters", "of": {"nucleus": "119Sn"}, "method": {"name": "r²SCAN", "program": "dft", "known_error": "In our tests its isomer shifts missed 27 measured ones by 0.12 mm/s on average, and its splittings were typically a quarter off, and too large for tin(II)."}, "notes": ["The parameters are for atoms at rest. Velocities are for the γ ray of 23.87 keV. The splitting has the sign of eQVzz, for the excited level's tabulated quadrupole moment Q of −132 mb (Stone, IAEA, INDC(NDS)-0833, 2021).", "The hyperfine field rests on the calculated magnetic order, leaves out its orbital and dipolar parts, and isn't given as a value. At Sb in Pd₂MnSb it was 15% too large (Phys. Rev. C 13, OSTI 7362589).", "The isomer shift is against CaSnO₃ or SnO₂, from the density at the nucleus by a straight line that is fitted to the measured shifts of 27 sites. How well it ranks similar crystals hasn't been tested.", "Spin–orbit coupling is left out, which can move the gradients at and beside Sn. In our tests it moved some heavy elements' by next to nothing, and Bi's in Bi₂Se₃ by over half.", "The gradients are those of the magnetic state, whose order, uneven filling of the orbitals or slight distortion can give a site a gradient or an asymmetry that the structure's symmetry forbids.", "The remaining notes are on the crystal's structure and ground state.", "r²SCAN can give a metal moments that are too large, or that the real one lacks, and can choose the wrong order."], "caution": "The crystal's structure or ground state is in some doubt; see the notes after the results.", "values": {"sites": {"Sn": {"isomer_shift_mm_per_s": 0.08, "quadrupole_splitting_mm_per_s": 0.73, "Vzz_1e21_V_per_m2": -8.75, "asymmetry": 0, "Vzz_axis": "along ⟨100⟩ (towards a neighbouring O)", "contact_hyperfine_field_T": null}}}, "structure": {"cell": {"a": 8.28}, "sites": [["Ba", "8c", 0.25, 0.25, 0.25], ["Mg", "2a", 0, 0, 0], ["Sn", "6b", 0, 0.5, 0.5], ["O", "12d", 0.25, 0, 0.5], ["O", "12e", 0.2543, 0, 0]], "relaxed_in": "r²SCAN", "starting_structure": "a calculated one from the Alexandria database"}, "ground_state": {"method": "r²SCAN", "program": "dft", "energy_above_hull_meV_per_atom": 85, "magnetic_order": "ferromagnetic"}, "notes_on_the_results": {"notes": ["At Sn the calculation gives a contact hyperfine field of −13.6 T, counted as positive along the crystal's net spin moment.", "By Löwdin's projections, Sn's valence shell holds 0.75 s and 1.51 p electrons, of which the p orbital along the axis of Vzz holds 0.51 electrons, and the two across it 0.50 each on average. These counts move charge from anions to cations, so they compare only between sites with like neighbours, and to about 0.03 electron. In our tests an imbalance of under 0.2 electron followed the gradient poorly. In a few test crystals an s electron was worth about +3.6 mm/s of shift, and a p electron −0.4.", "The remaining notes are on the crystal's structure and ground state.", "The ground state's Fermi level lies about 0.3 eV below a gap of about 2.9 eV, with 2 holes between them for every 20 atoms. The crystal's carriers and moments are those of holes in its anions' p bands. A functional without exact exchange spreads such holes too far, and so can a hybrid on the same symmetric structure. A real crystal would probably trap them, on single anions or in bonds between two, and not be a magnetic metal."]}, "run_times": {"this_property": ["r²SCAN single point with electric field gradients, 2 runs (20 atoms, spin-polarised): 19 s (7×7×7 k-mesh) and 56 s (9×9×9 k-mesh) on 16 vCPUs (Intel Xeon).", "r²SCAN single point (20 atoms, 8×8×8 k-mesh, spin-polarised): 24 s on 16 vCPUs (AMD EPYC).", "Together these used 26 vCPU-minutes."]}}